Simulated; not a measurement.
{"formula": "Zr6CoGa2", "space_group": "P-62m", "property": "a calculation that gave no result", "of": {"calculation": "magnetocrystalline anisotropy", "settings": {"functional": "r2SCAN", "self-consistent": false}}, "method": {"name": "magnetocrystalline anisotropy, for the crystal as relaxed in r²SCAN", "program": "dft"}, "notes": ["The remaining notes are on the crystal's structure and ground state.", "r²SCAN puts the magnetic metals Cr, Fe and Co too low in energy beside many of their compounds, so one that has been made can seem unstable, most of all where that element is among its competing phases."], "caution": "The crystal's structure or ground state is in some doubt; see the notes after the results.", "structure": {"cell": {"a": 7.829, "c": 3.363}, "sites": [["Zr", "3f", 0.4049, 0, 0], ["Zr", "3g", 0.7523, 0, 0.5], ["Co", "1a", 0, 0, 0], ["Ga", "2d", "1/3", "2/3", 0.5]], "relaxed_in": "r²SCAN", "starting_structure": "a calculated one from the Materials Project"}, "ground_state": {"method": "r²SCAN", "program": "dft", "energy_above_hull_meV_per_atom": 11, "magnetic_order": "ferromagnetic", "kind_of_order_is_decided_in_this_method": false}, "notes_on_the_results": {"notes": ["The anisotropy is not settled, since the spins' response to spin–orbit coupling could not be solved.", "The remaining notes are on the crystal's structure and ground state.", "The magnetic order is undecided, since the lowest states are too close to rank with confidence. DFT often gives a metal weak moments that the real one lacks, so this one's may not be real."]}, "run_times": {"this_calculation": ["r²SCAN single point with force-theorem magnetic anisotropy, stopped by an error (9 atoms, 275 k-points, spin-polarised): 44 s on 16 vCPUs (Intel Xeon)."]}}